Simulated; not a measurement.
{"step": "CH3OH* → CH3O* + H*", "covered_by": "Me-amd*, 5 in the cell, or 3.1 a nm²", "abbreviations": {"Me-amd": "N,N'-dimethylacetamidinate, C4H9N2"}, "face": "Ru(0001)", "about": "Part of a network of reactions for the thermal atomic layer deposition of Ru on itself. The slab was cut from the crystal at rev-vdW-DF2's lattice (a = 2.711, c = 4.276 Å), and is 6.4 Å thick, with its lowest 50% of atoms held. In rev-vdW-DF2's tests of this slab with Cl, CO and an adatom, a finer k-mesh than the energies' moved an energy of adsorption by up to 0.01 eV (0.5%), a wider cell (where the site was the same) by 0.01 eV (0.6%), and more held layers by 0.07 eV (3.3%), where the percentages are of those energies' mean size.", "method": "Plane-wave PAW DFT in our DFT code. rev-vdW-DF2 made the structures and vibrations, from starts that learned potentials proposed, and r²SCAN+rVV10, optB88-vdW and RPBE are single points on those structures. optB88-vdW is close kin to rev-vdW-DF2, so their agreement shows little. RPBE has no dispersion, so it binds large fragments too weakly, to the slab and to each other. A star marks what is adsorbed. Energies are electronic, with no zero-point energy unless they say so. PET-MAD ran with D3 dispersion. The slab is Ru100, with its lowest 50 atoms held, in a cell of 1.59 nm² by 25 Å, with a dipole correction. Its k-mesh is 2×2 shifted for structures and 3×3 shifted for energies, which are extrapolated from a Gaussian smearing of 0.2 eV. Each energy had a search for lower electronic states. rev-vdW-DF2's also tested for a magnet, and the other methods have spin only where it found one. In a bond or a structure the slab's atoms are marked (s) and the layer's (l), and z is from the slab's highest atom under the layer alone. Atoms count as bonded within 1.22 times the sum of their covalent radii plus 0.1 Å, and hollows of different stacking aren't told apart. Wavenumbers are with the slab held still, so by the reduced mass the stretch of a bond to one of its atoms is too low, by up to about half where that atom is much the lighter. The layer is held still too, so the stretch of a heavy atom's bond to one of its light atoms can be several times too low. The layer's copies are spectators, and whatever the equation names is added to them. Every structure has that same count, which stay whole on the slab but are arranged anew, and its energy is taken against the layer alone, as its own search arranged it, which needn't be the lowest way. What is added can squeeze the spectators into the rest of a small cell, which can cost more than on a wide face at this coverage. Only a metal atom that is added, bare or in a complex, may bond to spectators, and not if one of its ligands is their like. Any other bond to one counts as another species, and so as another step. Whether such a layer would form, or last at a process's temperature, isn't tested here. Each reactant and product is at its lowest found, in a cell of its own with the whole layer.", "the_layer_alone_in_rev-vdW-DF2": {"copies_by_their_bonds": {"N to 1 Ru (×2)": 3, "N to 1 Ru; N to 2 Ru": 2}}, "search": "The learned potential PET-MAD began 18 scans and 40 guesses with the bonds half made, tried tops in 64 further arrangements of the spectators, and refined the lowest. DFT tried 3 of its lowest paths, and a lower one may exist. Moves between sites, of the spectators too, are taken to be faster than the step.", "known_errors": ["Against 15 barriers of small molecules on Ru, Rh, Ir and NiAl, derived from measurements (three are those of functionals that match molecular beams, one of them RPBE), the mean absolute error was 0.41 eV (46% of the mean size) in rev-vdW-DF2, 0.50 (55%) in r²SCAN+rVV10, 0.35 (39%) in optB88-vdW and 0.16 (18%) in RPBE. On average rev-vdW-DF2 put the 7 from the gas 0.56 eV (77%) too low, the 5 splittings on the surface 0.29 eV (31%) too low and the 3 recombinations 0.28 eV (22%) too high. In rev-vdW-DF2, 29 differences between them of over 0.2 eV (0.87 on average) were 58% off, and 86% had the right sign. So rev-vdW-DF2 missed our pass mark (0.2 eV and 25%, with differences under 50% off and 85% right in sign). RPBE met it. Trends between faces are barely tested. No measured case had a halogen, a precursor or a large ligand, or was on Mo or a silicide.", "That check is of clean faces. Among spectators only two values were checked, water's binding among O on Ru and CO's barrier to burning among O on Rh (with 0.44 of a layer, against the measured 0.5), and the mean absolute error was 0.18 eV (20% of the mean size) in rev-vdW-DF2, 0.33 (37%) in r²SCAN+rVV10, 0.18 (21%) in optB88-vdW and 0.27 (30%) in RPBE. These are too few for a pass.", "A lower arrangement may exist. A fragment that is no step's reactant has seldom had such a start.", "Of 161 random states and tops on covered faces, a search twice as long from another seed found one lower by over 0.1 eV for 29 (18%), by 1.12 eV at most, and only a higher one for 25. It found one for 1 of the 2 that had none.", "In 14 random cases with no spin in the narrower cells, VASP's r²SCAN+rVV10 gave the saddles' heights over their two ends within 0.008 eV of this program's on average (1.0% of their mean size), and 0.04 eV at worst."], "outcome": "The top is a saddle that was converged on DFT's forces, with a negative curvature along its mode. DFT relaxations from its two sides gave the structures before and after it. Those could stop at 0.05 eV/Å, so either may be a shelf and no true minimum.", "top_above_the_reactants_eV": {"covered": {"rev-vdW-DF2": 0.69, "r²SCAN+rVV10": 0.55, "optB88-vdW": 0.76}, "clean": {"rev-vdW-DF2": 0.74, "r²SCAN+rVV10": 0.8, "optB88-vdW": 0.78, "RPBE": 0.84}}, "top_above_the_free_molecule_eV": {"covered": {"rev-vdW-DF2": 0.4, "r²SCAN+rVV10": 0.2, "optB88-vdW": 0.39, "RPBE": 1.85, "range": "1.65 eV, 232% of their mean size (0.20 eV without RPBE)", "signs": "agree"}, "clean": {"rev-vdW-DF2": -0.02, "r²SCAN+rVV10": -0.11, "optB88-vdW": 0.0, "RPBE": 0.72}}, "top_above_the_products_eV": {"covered": {"rev-vdW-DF2": 1.08, "r²SCAN+rVV10": 1.23, "optB88-vdW": 1.05, "RPBE": 0.94, "range": "0.29 eV, 27% of their mean size (0.18 eV without RPBE)"}, "clean": {"rev-vdW-DF2": 1.43, "r²SCAN+rVV10": 1.57, "optB88-vdW": 1.43, "RPBE": 1.3}}, "reaction_energy_eV": {"covered": {"rev-vdW-DF2": -0.39, "r²SCAN+rVV10": -0.67, "optB88-vdW": -0.28, "signs": "differ, but only by RPBE's"}, "clean": {"rev-vdW-DF2": -0.69, "r²SCAN+rVV10": -0.77, "optB88-vdW": -0.65, "RPBE": -0.46}}, "rise_of_the_top_from_the_clean_face_eV": {"rev-vdW-DF2": 0.42, "r²SCAN+rVV10": 0.32, "optB88-vdW": 0.39, "RPBE": 1.13, "range": "0.81 eV, 143% of their mean size (0.10 eV without RPBE)", "signs": "agree"}, "rates": {"about": "By transition-state theory, at kT/h over the highest in free energy of the top and the two sides, with no tunnelling, diffusion or count of equivalent paths. Where two fragments meet, a constant is per site, and is to be multiplied by both coverages. The adsorbate's atoms vibrate harmonically on a rigid slab, with imaginary modes and those under 50 cm⁻¹ raised to that, which understates the entropy of what is loosely bound. They leave out the layer's own vibrations and the entropy of its arrangements.", "°C": [200, 300, 400], "forward": {"rev-vdW-DF2_zero_point_change_to_the_top_eV": -0.18, "rev-vdW-DF2_prefactor_over_the_top_at_300_°C_per_s": "6.2e+10", "log10_rate_constant_per_s": {"rev-vdW-DF2": [5.4, 6.3, 7.0], "r²SCAN+rVV10": [6.9, 7.5, 8.0], "optB88-vdW": [4.6, 5.7, 6.4], "RPBE": [-5.7, -2.8, -0.8], "range": [12.6, 10.3, 8.8], "range_without_RPBE": [2.3, 1.8, 1.6]}}, "backward": {"rev-vdW-DF2_zero_point_change_to_the_top_eV": -0.03, "rev-vdW-DF2_prefactor_over_the_top_at_300_°C_per_s": "2.1e+13", "log10_rate_constant_per_s": {"rev-vdW-DF2": [2.1, 4.1, 5.6], "r²SCAN+rVV10": [0.5, 2.8, 4.5], "optB88-vdW": [2.5, 4.4, 5.8], "RPBE": [3.6, 5.4, 6.6], "range": [3.1, 2.6, 2.1], "range_without_RPBE": [2.0, 1.6, 1.3]}}, "from_the_gas": {"about": "Of an ideal gas that is trapped at every collision, and then either leaves or takes this step, on 15 sites a nm². It assumes a free way to where the path begins, which may be a ready hole in the layer, so the real chance may be orders of magnitude lower.", "collisions_per_site_and_s_at_10_Pa": [14000.0, 13000.0, 12000.0], "log10_chance_per_collision_if_the_way_in_is_free": {"rev-vdW-DF2": [-7.3, -6.7, -6.2], "r²SCAN+rVV10": [-5.2, -5.0, -4.8], "optB88-vdW": [-7.1, -6.6, -6.1], "RPBE": [-22.7, -19.4, -17.1], "range": [17.5, 14.4, 12.3], "range_without_RPBE": [2.1, 1.7, 1.4]}}}, "in_rev-vdW-DF2": {"apart": {"CH3OH*": "it lies clear of the slab", "CH3O*": "O to 1 Ru", "H*": "H to 3 Ru"}, "along_the_path": {"before": {"eV_against_the_top_on_the_structures_mesh": -0.46, "parting_O5–H6_Å": 0.98, "bonded": "O to 1 Ru"}, "top": {"eV_against_the_top_on_the_structures_mesh": 0.0, "parting_O5–H6_Å": 1.38, "bonded": "O to 1 Ru; H to 2 Ru"}, "after": {"eV_against_the_top_on_the_structures_mesh": -0.55, "parting_O5–H6_Å": 2.25, "bonded": "O to 1 Ru; H to 3 Ru"}}, "at_the_top": {"bonds_to_the_slab_Å": {"O5–Ru(s)": [2.19], "H6–Ru(s)": [1.91, 1.97]}, "own_bonds_Å": {"C1–H2": 1.11, "C1–H3": 1.11, "C1–H4": 1.1, "C1–O5": 1.4}, "bader_charge_e": -0.4, "bader_charges_e": {"C1": 0.51, "H2": -0.04, "H3": 0.0, "H4": -0.01, "O5": -0.99, "H6": 0.13}, "work_function_eV": {"the_layer_alone": 2.63, "with_it": 2.66}, "wavenumbers_cm-1": "1126i 110 186 230 272 307 328 613 1022 1107 1122 1198 1377 1406 1414 2811 2859 2949", "to_the_nearest_spectators_Å": ["H3–H(l) 2.12", "H6–N(l) 2.37", "H4–C(l) 2.39"], "structure_Å": "C1 0.00 0.00 2.79; H2 -0.24 -0.23 3.85; H3 -0.85 0.55 2.34; H4 0.87 0.68 2.76; O5 0.25 -1.19 2.09; H6 -0.79 -1.49 1.24; Ru(s) 0.50 -0.96 -0.07; Ru(s) -2.27 -0.97 0.06; H(l) -1.15 2.65 2.19; N(l) -2.91 -0.89 2.11; C(l) 3.21 0.25 2.61"}}, "notes": ["CH3OH* is bound differently on the clean face (O to 1 Ru), so the two faces' values are of unlike states.", "Some of the clean face's values are from a cell of another width.", "In RPBE the reactant lies above the free molecule at this structure, so barriers and rates from that state mean little there."], "run_times": ["a search for a fragment's layers with the learned potential PET-MAD (220 atoms): 5,787 s on 16 vCPUs (AMD EPYC).", "anneals by molecular dynamics, and relaxations with a learned potential, and not DFT (175 atoms): 136 s on one shared H100.", "relaxations with a learned potential, and not DFT (175 atoms): 3 s on one shared H100.", "rev-vdW-DF2 relaxation of a slab in our DFT code, 4 runs (175 atoms): 212 to 501 s each on 16 vCPUs (AMD EPYC).", "rev-vdW-DF2 single point on a slab in our DFT code, with a search for lower electronic states, 3 runs (175 to 181 atoms): 58 to 2,905 s each on 16 vCPUs (AMD EPYC, Intel Xeon).", "a search for a fragment's poses with the learned potential PET-MAD (106 atoms): 218 s on 16 vCPUs (AMD EPYC).", "a search for a step's saddles with the learned potential PET-MAD, 2 runs (106 to 181 atoms): 910 to 3,571 s each on 16 vCPUs (Intel Xeon).", "a search for a fragment's poses among spectators with the learned potential PET-MAD (181 atoms): 1,064 s on 16 vCPUs (AMD EPYC).", "rev-vdW-DF2 search for a saddle and its ends in our DFT code, with the learned potential PET-MAD choosing the steps (181 atoms): 4,837 s on 16 vCPUs (Intel Xeon).", "r²SCAN+rVV10 single point on a slab in our DFT code, with a search for lower electronic states, 2 runs (175 to 181 atoms): 311 to 339 s each on 16 vCPUs (AMD EPYC).", "optB88-vdW single point on a slab in our DFT code, with a search for lower electronic states, 2 runs (175 to 181 atoms): 117 to 318 s each on 16 vCPUs (AMD EPYC, Intel Xeon).", "RPBE single point on a slab in our DFT code, with a search for lower electronic states, 2 runs (175 to 181 atoms): 86 to 121 s each on 16 vCPUs (AMD EPYC).", "rev-vdW-DF2 force constants of an adsorbate by finite differences in our DFT code (181 atoms): 2,107 s on 16 vCPUs (Intel Xeon)."]}